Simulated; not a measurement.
{"material": "amorphous SiO₂/largely crystalline HfO₂ with an oxide layer of 50% Na and 50% Nb", "family": "dipole layers between amorphous silica and largely crystalline hafnia", "design": {"dopant": "Na", "codopant": "Nb", "share": 50}, "added_cations_1e14_per_cm2": {"Na": 3.63, "Nb": 3.63}, "method": "Learned potentials made this structure. NEP89 quenched the two films, and PET-MAD relaxed them, and then, with every mass set to 25 u, melted the middle of the stack at 5000 K, held it at 3200 K for 4.5 ps, cooled it to 1400 K in 9 ps and then to 100 K, and relaxed it. r²SCAN at 500 eV (PAW, Γ point, dipole correction) then relaxed it for up to 12 steps, towards 0.12 eV/Å. Atoms tagged 0 stayed where the potentials put them, and those tagged 2 moved as one body. The undoped stacks' and crystalline oxides' values were calculated beforehand in the DFT code, with the same PAW files. A threshold shift is the vacuum step of a blank, which is the same stack with a layer of HfO₂, less this stack's.", "check_against_measurements": "This method missed its check: for six elements, differences between mean shifts were 0.32 V off, where 0.25 was allowed and predicting no change gives 0.44. That supports a large change's direction, and not its size. The other quantities are unchecked. No measured shift was compared for Na. No measured shift was compared for Nb.", "limits": "There is no silicon channel, gate metal or fixed charge, and the layer was put at the interface by hand. The potentials have no explicit long-range electrostatics. PET-MAD's energies favour large dipoles more than r²SCAN's do, so it probably exaggerates differences between layers. The slab's free faces can set its gap. The melt's height is fixed by an assumed volume for each oxide, which the added thickness mostly repeats.", "note": "This is one small glass. Its step scatters from glass to glass by 0.6 to 1.2 V, depending on the layer, so only the mean of many is a prediction. A state's shares are as the DFT code divides it among the atoms, and another division would give other shares.", "zero_of_the_shifts": "The blank only adds HfO₂ to HfO₂, which should shift nothing, yet its vacuum step lies 0.26 ± 0.05 V from that of the stack with no layer, for an unknown cause. So the zero of these shifts is unsure by about that much, and those from the blank were mostly more negative than the measured ones.", "threshold_shift_of_all_cells_V": {"mean": -1.181, "standard_error": 0.086, "cells": 126, "mean_from_the_stack_with_no_layer": -0.92}, "r2SCAN": {"vacuum_step_hafnia_less_silica_eV": -0.957, "slab_gap_eV": 3.56, "highest_filled_state_shares": {"O": 0.95, "Si": 0.02, "Hf": 0.0, "Nb": 0.02, "Na": 0.01}, "lowest_empty_state_shares": {"O": 0.34, "Si": 0.01, "Hf": 0.03, "Nb": 0.62, "Na": 0.01}, "threshold_shift_V": -0.614, "largest_force_left_eV_per_angstrom": 0.084, "dopants": {"Na": {"effective_coordination_number": 3.74, "oxygen_bond_angstrom": 2.402, "share_of_its_oxygens_on_Si": 0.4, "share_of_its_oxygens_on_Hf": 0.4}, "Nb": {"effective_coordination_number": 4.22, "oxygen_bond_angstrom": 1.89, "share_of_its_oxygens_on_Si": 0.19, "share_of_its_oxygens_on_Hf": 0.56}}, "Si_O_Si_bridges": 47, "oxygens_on_one_Si": 3, "O_O_bonds": 0}, "structure_from_the_learned_potentials": {"cell_angstrom": [10.5, 10.5, 29.0], "elements": "O Si Si O O Si Si O O Si O O O O O O Si Si O O O O O Si O O O O O Si O O Si Si Si O O O O O Si O Si O O Si O Si O O O O O O Si Si Si O Si O Si O O O O O Si Si Si O O O O O O O Hf O O Hf Hf O Hf O Hf O O Hf O O O Hf O O Hf O Hf O O Hf O O O O Hf O O O Hf Hf O O O Hf O Hf O Hf O O O Hf O Hf O Hf O O O Hf O O Hf O O Hf O Hf O O O Hf O O O O O O Nb O O O O Na Na Nb O Nb O Nb Na O Na O", "tags": "01110110100100100000110011110000010110001101001101000110001101001101100012212112121121211212222111121122221221122221211121122112121112212211212211111111111111111111", "positions_angstrom": [[3.617, 1.126, 7.381], [0.356, 0.747, 11.494], [8.102, 0.724, 11.74], [8.06, 0.945, 10.155], [2.63, 7.328, 5.555], [7.047, 5.456, 11.528], [3.209, 1.258, 11.449], [6.095, 4.151, 5.792], [7.316, 6.408, 12.78], [1.507, 3.139, 6.177], [9.418, 0.23, 6.008], [1.907, 8.454, 9.846], [2.141, 4.634, 5.938], [0.182, 6.115, 6.0], [6.06, 2.77, 10.124], [10.441, 2.784, 5.845], [6.279, 2.517, 5.982], [1.749, 6.162, 6.331], [7.219, 9.412, 6.86], [8.988, 1.961, 7.931], [3.585, 10.265, 11.919], [9.553, 1.286, 12.315], [2.459, 2.173, 5.281], [8.832, 9.543, 6.961], [6.401, 4.124, 12.254], [4.698, 8.107, 11.25], [8.269, 7.737, 10.911], [2.206, 7.917, 12.272], [9.32, 8.074, 6.565], [2.61, 7.685, 8.65], [4.846, 8.746, 6.321], [6.202, 2.205, 7.581], [6.778, 5.261, 6.782], [7.877, 8.079, 12.587], [9.443, 6.507, 6.936], [0.145, 1.185, 9.942], [6.87, 1.588, 12.38], [1.699, 2.822, 7.772], [9.465, 6.393, 8.568], [7.808, 2.2, 5.53], [1.059, 8.197, 11.184], [5.966, 6.044, 10.463], [3.26, 8.761, 6.098], [0.135, 6.902, 10.92], [5.09, 1.649, 5.265], [9.194, 1.832, 6.306], [3.009, 1.54, 9.872], [3.646, 8.684, 12.337], [9.324, 9.931, 8.46], [8.453, 5.19, 10.705], [3.969, 6.852, 8.964], [2.619, 8.9, 7.576], [6.53, 4.688, 8.282], [0.381, 9.626, 11.577], [5.871, 2.698, 11.712], [3.077, 2.262, 8.408], [6.088, 8.315, 7.228], [6.265, 6.781, 6.737], [9.194, 6.577, 10.2], [1.701, 1.454, 12.12], [3.602, 1.123, 5.75], [4.324, 2.287, 12.051], [8.343, 5.433, 6.437], [1.749, 6.509, 7.938], [8.017, 9.743, 12.234], [8.968, 7.929, 13.872], [5.746, 3.326, 8.659], [9.278, 0.906, 9.104], [5.206, 7.35, 9.911], [5.972, 8.356, 8.86], [3.092, 10.142, 5.248], [4.138, 3.494, 8.508], [2.793, 6.44, 16.188], [0.235, 7.94, 21.729], [0.284, 9.691, 23.684], [1.4, 7.952, 18.181], [1.65, 9.69, 22.209], [3.477, 2.572, 16.278], [6.636, 9.742, 20.057], [6.898, 2.683, 22.227], [10.466, 7.948, 19.606], [5.487, 0.938, 21.739], [7.86, 2.748, 18.294], [4.108, 2.74, 19.779], [9.49, 4.434, 23.319], [3.914, 7.943, 17.996], [8.342, 9.687, 23.749], [10.468, 4.423, 19.561], [6.725, 2.634, 16.267], [8.01, 4.433, 21.94], [9.353, 6.138, 19.767], [6.898, 6.184, 22.227], [3.085, 9.688, 23.743], [8.344, 6.187, 23.749], [1.649, 2.689, 22.206], [4.079, 9.671, 19.842], [5.278, 7.942, 19.629], [2.891, 9.577, 16.289], [1.381, 2.724, 20.045], [6.902, 9.685, 22.223], [1.357, 9.723, 20.051], [1.636, 4.073, 14.944], [5.528, 2.683, 23.7], [5.483, 4.432, 21.741], [1.648, 6.19, 22.209], [2.764, 7.94, 21.925], [6.606, 4.516, 18.164], [8.013, 7.935, 21.936], [9.488, 7.936, 23.319], [5.252, 4.499, 19.605], [6.62, 6.186, 20.086], [5.484, 7.929, 21.74], [8.343, 2.683, 23.752], [9.49, 0.936, 23.318], [5.529, 6.181, 23.7], [2.613, 9.696, 18.377], [0.233, 4.438, 21.727], [5.238, 0.886, 19.692], [9.111, 4.369, 17.899], [7.959, 6.295, 16.139], [0.286, 2.689, 23.684], [2.633, 2.69, 18.406], [6.642, 2.628, 19.989], [4.232, 4.437, 23.321], [5.528, 9.685, 23.69], [2.626, 6.255, 18.434], [1.369, 6.157, 20.056], [2.767, 0.937, 21.923], [9.36, 9.712, 19.819], [4.232, 7.936, 23.321], [4.088, 6.203, 19.839], [6.668, 7.93, 18.219], [10.435, 0.964, 19.575], [2.763, 4.442, 21.925], [0.284, 6.187, 23.685], [7.947, 9.645, 18.317], [0.238, 0.943, 21.727], [4.233, 0.936, 23.32], [9.141, 7.948, 18.053], [1.392, 0.995, 18.111], [8.015, 0.936, 21.932], [7.9, 6.2, 18.298], [3.086, 2.688, 23.736], [3.086, 6.19, 23.74], [8.968, 0.992, 18.043], [3.923, 0.937, 18.058], [9.34, 2.725, 19.814], [6.627, 8.516, 13.673], [7.566, 7.954, 15.262], [3.836, 4.545, 17.878], [4.484, 4.663, 14.558], [5.215, 0.447, 15.165], [7.886, 9.509, 16.194], [1.944, 1.788, 14.586], [6.692, 4.716, 14.815], [5.214, 1.56, 16.498], [3.922, 8.452, 13.903], [3.196, 4.504, 15.732], [6.402, 0.808, 18.001], [3.826, 8.065, 15.763], [7.27, 0.338, 14.388], [1.376, 4.451, 18.025], [10.327, 5.147, 16.031], [5.608, 7.725, 15.86]]}, "structure_after_r2SCAN": {"cell_angstrom": [10.5, 10.5, 29.0], "elements": "O Si Si O O Si Si O O Si O O O O O O Si Si O O O O O Si O O O O O Si O O Si Si Si O O O O O Si O Si O O Si O Si O O O O O O Si Si Si O Si O Si O O O O O Si Si Si O O O O O O O Hf O O Hf Hf O Hf O Hf O O Hf O O O Hf O O Hf O Hf O O Hf O O O O Hf O O O Hf Hf O O O Hf O Hf O Hf O O O Hf O Hf O Hf O O O Hf O O Hf O O Hf O Hf O O O Hf O O O O O O Nb O O O O Na Na Nb O Nb O Nb Na O Na O", "tags": "01110110100100100000110011110000010110001101001101000110001101001101100012212112121121211212222111121122221221122221211121122112121112212211212211111111111111111111", "positions_angstrom": [[3.617, 1.126, 7.381], [0.358, 0.742, 11.508], [8.089, 0.774, 11.691], [8.055, 1.028, 10.115], [2.63, 7.328, 5.555], [7.053, 5.5, 11.528], [3.199, 1.299, 11.445], [6.095, 4.151, 5.792], [7.317, 6.485, 12.758], [1.507, 3.139, 6.177], [9.418, 0.23, 6.008], [1.901, 8.45, 9.844], [2.141, 4.634, 5.938], [0.182, 6.115, 6.0], [6.044, 2.798, 10.131], [10.441, 2.784, 5.845], [6.279, 2.517, 5.982], [1.749, 6.162, 6.331], [7.219, 9.412, 6.86], [8.988, 1.961, 7.931], [3.597, 10.294, 11.822], [9.54, 1.286, 12.302], [2.459, 2.173, 5.281], [8.832, 9.543, 6.961], [6.393, 4.177, 12.256], [4.724, 8.117, 11.251], [8.296, 7.758, 10.881], [2.253, 7.922, 12.269], [9.32, 8.074, 6.565], [2.61, 7.685, 8.65], [4.846, 8.746, 6.321], [6.202, 2.205, 7.581], [6.778, 5.261, 6.782], [7.883, 8.143, 12.55], [9.443, 6.507, 6.936], [0.158, 1.158, 9.946], [6.874, 1.646, 12.352], [1.699, 2.822, 7.772], [9.465, 6.393, 8.568], [7.808, 2.2, 5.53], [1.082, 8.196, 11.202], [5.979, 6.057, 10.445], [3.26, 8.761, 6.098], [0.155, 6.899, 10.938], [5.09, 1.649, 5.265], [9.194, 1.832, 6.306], [2.998, 1.57, 9.872], [3.669, 8.738, 12.308], [9.324, 9.931, 8.46], [8.468, 5.211, 10.73], [3.969, 6.852, 8.964], [2.619, 8.9, 7.576], [6.53, 4.688, 8.282], [0.404, 9.622, 11.604], [5.857, 2.752, 11.717], [3.077, 2.262, 8.408], [6.088, 8.315, 7.228], [6.265, 6.781, 6.737], [9.217, 6.584, 10.204], [1.698, 1.47, 12.129], [3.602, 1.123, 5.75], [4.31, 2.333, 12.064], [8.343, 5.433, 6.437], [1.749, 6.509, 7.938], [7.952, 9.779, 12.098], [8.993, 8.072, 13.815], [5.746, 3.326, 8.659], [9.291, 0.91, 9.101], [5.206, 7.357, 9.909], [5.972, 8.356, 8.86], [3.092, 10.142, 5.248], [4.138, 3.494, 8.508], [2.87, 6.839, 16.162], [0.34, 8.371, 21.668], [0.389, 10.122, 23.623], [1.518, 8.381, 18.133], [1.754, 10.121, 22.148], [3.594, 2.995, 16.247], [6.754, 10.165, 19.991], [7.003, 3.114, 22.166], [10.577, 8.367, 19.541], [5.592, 1.369, 21.678], [7.988, 3.172, 18.253], [4.224, 3.16, 19.734], [9.595, 4.865, 23.258], [4.02, 8.361, 17.95], [8.447, 10.118, 23.688], [10.591, 4.844, 19.505], [6.837, 3.051, 16.221], [8.115, 4.864, 21.88], [9.468, 6.558, 19.736], [7.003, 6.615, 22.166], [3.19, 10.119, 23.682], [8.449, 6.618, 23.688], [1.754, 3.12, 22.145], [4.189, 10.094, 19.785], [5.392, 8.368, 19.57], [2.995, 10.001, 16.231], [1.49, 3.152, 19.982], [7.006, 10.116, 22.162], [1.463, 10.161, 19.989], [1.724, 4.416, 14.888], [5.633, 3.114, 23.639], [5.588, 4.864, 21.68], [1.753, 6.621, 22.148], [2.869, 8.371, 21.864], [6.725, 4.921, 18.132], [8.118, 8.366, 21.875], [9.593, 8.367, 23.258], [5.35, 4.922, 19.55], [6.728, 6.613, 20.028], [5.589, 8.36, 21.679], [8.448, 3.114, 23.692], [9.595, 1.368, 23.257], [5.634, 6.613, 23.639], [2.724, 10.125, 18.326], [0.338, 4.87, 21.666], [5.367, 1.299, 19.633], [9.238, 4.789, 17.862], [8.023, 6.607, 16.13], [0.39, 3.12, 23.624], [2.756, 3.111, 18.36], [6.758, 3.028, 19.927], [4.336, 4.868, 23.26], [5.633, 10.117, 23.629], [2.741, 6.67, 18.39], [1.478, 6.576, 19.995], [2.872, 1.368, 21.862], [9.469, 10.129, 19.733], [4.337, 8.367, 23.26], [4.201, 6.63, 19.796], [6.79, 8.346, 18.167], [10.547, 1.384, 19.509], [2.868, 4.873, 21.864], [0.389, 6.618, 23.624], [8.067, 10.059, 18.228], [0.343, 1.374, 21.666], [4.338, 1.367, 23.259], [9.261, 8.342, 17.981], [1.508, 1.418, 18.05], [8.12, 1.367, 21.872], [8.014, 6.606, 18.285], [3.191, 3.12, 23.675], [3.191, 6.621, 23.679], [9.091, 1.417, 17.97], [4.044, 1.365, 18.01], [9.451, 3.144, 19.764], [6.654, 8.618, 13.651], [7.639, 8.245, 15.261], [3.96, 4.968, 17.84], [4.542, 5.09, 14.493], [5.259, 0.894, 15.09], [8.01, 9.862, 16.097], [2.086, 2.051, 14.678], [6.764, 5.032, 14.785], [5.327, 1.982, 16.447], [3.95, 8.652, 13.881], [3.264, 4.91, 15.674], [6.515, 1.188, 17.922], [3.911, 8.457, 15.765], [7.247, 0.52, 14.31], [1.497, 4.871, 17.962], [10.396, 5.496, 15.926], [5.697, 8.176, 15.88]]}, "run_times": ["melt and quench of 2 cells with the learned potential PET-MAD, 64 runs (164 atoms): 2,143 to 8,063 s each on 4 vCPUs (AMD EPYC, Intel Xeon).", "r²SCAN relaxation, 127 runs (164 atoms): 98 to 1,112 s each on 16 vCPUs (AMD EPYC, Intel Xeon).", "HSE06 single point, 3 runs (164 atoms): 463 to 929 s each on 16 vCPUs (AMD EPYC, Intel Xeon)."]}